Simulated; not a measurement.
{"formula": "NpSnCl5", "space_group": "P2_1/m", "property": "magnetic ground state among collinear orders", "method": {"name": "r²SCAN+rVV10", "program": "dft", "known_error": "On compounds of Ce, Yb and the actinides in our tests, it told rightly whether a magnet has a net moment or is an antiferromagnet in 29 of 41, and gave moments to 30 of 43 that have no magnetic order."}, "notes": ["The moments are spins alone, and a site's is that within a sphere whose radius is about 0.4 of its atom's shortest bond.", "The values with spin–orbit coupling rest on a further run, with no atom moved and the spins started along c. All the others leave it out. A small change in an actinide's spin doesn't show that the coupling matters little.", "A partly filled 5f shell has several states in r²SCAN, and a calculation can end in one that is up to 0.1 eV per atom above the lowest, with another gap and another ranking of the magnetic orders.", "The moments on neptunium are the spins alone, without the orbital moment, which opposes the spin and is usually as large or larger. The real moments on neptunium, and their order, may be quite different, or they may vanish.", "r²SCAN puts the filled 5f levels of neptunium too high and the empty ones too low, so the real gap may be much wider than r²SCAN's, as it was by 1.5 to 2 eV in our tests of three dioxides.", "With spin–orbit coupling a gap in r²SCAN+rVV10 is usually too narrow, so it needn't be nearer the real one than the gap without."], "caution": "Some of these results are doubtful; see the notes after them.", "structure": {"cell": {"a": 7.155, "b": 4.271, "c": 12.705, "beta": 88.49}, "sites": [["Np", "2e", 0.0757, 0.25, 0.155], ["Sn", "2e", 0.5738, 0.25, 0.64], ["Cl", "2e", 0.1383, 0.25, 0.7752], ["Cl", "2e", 0.1465, 0.25, 0.3727], ["Cl", "2e", 0.4473, 0.25, 0.1704], ["Cl", "2e", 0.6557, 0.25, 0.4328], ["Cl", "2e", 0.817, 0.25, 0.9827]], "relaxed_in": "r²SCAN+rVV10", "starting_structure": "a calculated one from the Alexandria database"}, "values": {"magnetic_order": "antiferromagnetic", "kind_of_order_is_decided_in_this_method": true, "net_moment_μB_per_formula_unit": 0.0, "site_moments_μB": {"Np": [3.62, -3.62]}, "with_spin_orbit": {"sizes_of_spin_moments_μB": {"Np": 3.49}}, "without_it_on_the_same_k_points": {"sizes_of_spin_moments_μB": {"Np": 3.62}}, "list_of_orders": [{"order": "the ground state's order (spins opposed in all of the Np–Np pairs at 4.27 Å, half at 4.64 Å, all at 7.16 Å and half at 9.06 Å)", "energy_meV_per_magnetic_atom": -4.9}, {"order": "spins opposed in none of the Np–Np pairs at 4.27 Å, all at 4.64 Å, none at 7.16 Å and all at 9.06 Å", "energy_meV_per_magnetic_atom": -3.5}, {"order": "spins opposed in none of the Np–Np pairs at 4.27 Å, all at 4.64 Å, all at 7.16 Å and all at 9.06 Å", "energy_meV_per_magnetic_atom": -3.2}, {"order": "spins opposed in all of the Np–Np pairs at 4.27 Å, half at 4.64 Å, none at 7.16 Å and half at 9.06 Å", "energy_meV_per_magnetic_atom": -3.2}, {"order": "parallel spins", "energy_meV_per_magnetic_atom": 0}]}, "ground_state": {"method": "r²SCAN+rVV10", "program": "dft", "energy_above_hull_meV_per_atom": 86}, "notes_on_the_results": {"notes": ["By their coarse meshes of k-points, the list's energies can be several meV off.", "Spins are opposed in all of the Np–Np pairs at 4.27 Å and in half at 4.63 Å. The spins form (110) layers 1.3 to 2.4 Å apart, two up and two down.", "This is the lowest state found from 15 collinear starts. The list's distances and energies, per Np, are from rougher runs with fewer k-points, on the structure relaxed from parallel spins. With the two compared states relaxed and with the full k-points, this state lies 3.5 meV per Np below parallel spins. The list leaves out further states, from −3.1 up."]}}